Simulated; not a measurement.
{"material": "amorphous Nb₆₄Ge₂₈Ta₈ oxide", "family": "optical oxide films and glasses", "design": {"base": "Nb", "second": "Ta", "second_percent": 8, "third": "Ge", "third_percent": 28, "fourth": null, "fourth_percent": 0}, "nominal_atomic_percent": {"Ge": 8.33, "Nb": 19.05, "O": 70.24, "Ta": 2.38}, "method": "One cell of this glass, which learned potentials quenched from the melt and DFT then relaxed. One cell's values scatter about the glass's. Springs kept the hot anions from pairing. So fast a quench leaves more disorder than a real glass has, and the composition may really crystallise or unmix. VASP then calculated the cells in r²SCAN+rVV10 at one k-point, without spin. A cell counts as relaxed if no force is over 0.15 eV/Å. A learned potential proposes how the ions follow a strain or a field, and directions in which it slides are pinned. That can leave one cell's modulus a fifth too high. The moduli are Voigt's averages, an upper bound. Neighbours are counted within 1.32 times the cation's usual distance to its three nearest anions, and their means are over the cations. The mean bond length averages each kind of bond's median. The formation energy is from the elements' crystals and molecules, whose runs had their own cutoff and k-meshes, with no correction. The electrons' responses are plain r²SCAN's. The spectrum is of independent electrons on a finer mesh, with the empty bands raised by HSE06's shift. Tauc's line is fitted where α is 30,000 to 200,000 per cm, and no gap is given where it ends well below the cells' lowest transitions. The index is at 633 nm, from ε∞ in a finite field, with that spectrum's dispersion.", "check_against_measurements": {"summary": "Against measurements on dense films and bulk glasses of oxides and oxynitrides, this method's mean error, and its root-mean-square error in a change, were: density 1% low and 5% (45 cases); Young's modulus 18% low and 21% (29 cases); index 1% high and 3% (34 cases); dielectric constant κ 3% low and 37% (76 cases); Tauc gap 13% low and 23% (31 cases, and 1 with no value). Over amorphous materials of all sorts, they were 1% high and 2% for 50 bond lengths, and 1% high and 13% for 53 coordination numbers. No formation energy or thermal conductivity was compared.", "properties": {"density": {"bar": "met", "least_change_taken_as_resolved": "12%"}, "Young's modulus": {"bar": "missed, with an error in a change of 21% (23% among films), against a bar of 11% and 64% for predicting no change", "least_change_taken_as_resolved": "26%"}, "refractive index": {"bar": "missed, with an error in a change of 4.1% among films, against a bar of 3.5% and 19% for predicting no change", "least_change_taken_as_resolved": "7%"}, "dielectric constant κ": {"bar": "missed, with an error in a change of 37% (45% among films), against a bar of 15% and 90% for predicting no change", "least_change_taken_as_resolved": "57%"}, "Tauc gap": {"bar": "missed, with an error in a change of 23%, against a bar of 9% and 39% for predicting no change", "least_change_taken_as_resolved": "26%"}, "mean bond length": {"bar": "missed, with an error in a change of 2.7% among films, against a bar of 2% and 22% for predicting no change", "least_change_taken_as_resolved": "4%"}, "mean coordination number": {"bar": "missed, with an error in a change of 13% (15% among films), against a bar of 10% and 69% for predicting no change", "least_change_taken_as_resolved": "17%"}}}, "atoms_in_the_cell": {"Ge": 8, "Nb": 19, "O": 71, "Ta": 3}, "density_g_per_cm3": 4.539, "mean_coordination": 5.233, "mean_bond_length_angstrom": 1.906, "formation_energy_ev_per_atom": -2.596, "static_dielectric_constant": 18.281, "refractive_index": 2.057, "tauc_gap_ev": 4.267, "electronic_dielectric_constant": 4.031, "hse06_gap_between_levels_at_gamma_ev": 4.411, "failures": ["It gave no elastic constants. They came out unstable, which this method's noise can cause."], "structure_from_the_learned_potential": {"cubic_cell_side_angstrom": 11.417, "positions_angstrom": {"Ge": [[11.134, 8.539, 1.569], [2.765, 2.119, 5.733], [11.288, 5.746, 6.026], [2.083, 6.93, 3.008], [8.824, 8.008, 9.506], [9.509, 5.036, 3.689], [6.061, 0.43, 1.519], [6.25, 4.816, 0.747]], "Nb": [[10.227, 0.654, 8.726], [10.339, 9.006, 6.682], [8.403, 2.429, 0.246], [9.764, 5.716, 0.214], [3.504, 5.686, 5.985], [1.976, 6.36, 8.667], [0.454, 3.205, 7.899], [0.64, 4.103, 1.744], [1.447, 1.604, 10.705], [8.233, 2.014, 3.959], [4.005, 9.387, 8.578], [3.975, 1.553, 8.631], [1.84, 10.446, 4.876], [3.984, 6.956, 0.142], [0.482, 9.384, 9.849], [4.734, 8.492, 4.979], [11.083, 0.571, 2.117], [7.779, 10.414, 4.444], [7.208, 0.199, 9.49]], "O": [[8.925, 8.43, 7.831], [9.979, 1.382, 0.842], [7.12, 0.114, 2.932], [10.571, 10.159, 1.858], [4.08, 2.322, 6.871], [4.288, 9.311, 6.678], [2.508, 6.423, 10.462], [10.686, 1.62, 7.263], [3.356, 7.625, 8.2], [8.757, 1.481, 9.897], [5.818, 7.774, 3.541], [1.475, 3.248, 0.267], [9.854, 7.356, 1.394], [4.964, 6.85, 6.001], [1.495, 3.208, 6.22], [3.076, 7.438, 1.683], [8.456, 11.331, 8.128], [2.07, 2.3, 8.663], [3.686, 11.312, 8.096], [0.928, 11.208, 3.539], [3.02, 7.104, 4.469], [3.439, 9.669, 4.161], [0.404, 2.532, 2.619], [4.052, 4.39, 4.808], [0.823, 8.753, 0.197], [7.967, 2.578, 2.104], [8.276, 6.223, 3.622], [8.236, 8.883, 3.473], [7.169, 7.791, 9.945], [10.108, 4.595, 2.092], [0.157, 5.528, 0.326], [9.744, 0.957, 3.482], [4.862, 5.34, 11.211], [3.412, 5.131, 7.735], [0.26, 11.406, 10.004], [10.403, 7.228, 6.077], [8.974, 3.616, 4.575], [11.208, 2.324, 9.572], [0.764, 9.312, 5.839], [6.277, 9.739, 5.188], [7.66, 5.869, 1.076], [3.278, 2.081, 4.075], [5.71, 10.147, 9.299], [5.698, 7.518, 1.004], [7.904, 0.769, 5.318], [1.873, 5.199, 2.67], [4.996, 1.704, 2.068], [9.497, 6.428, 9.93], [3.267, 1.288, 10.518], [0.625, 7.767, 8.712], [5.386, 10.398, 0.874], [7.685, 8.812, 1.101], [10.037, 9.025, 10.253], [6.965, 0.994, 0.117], [9.411, 3.929, 11.103], [1.526, 6.153, 6.462], [2.332, 9.711, 9.437], [9.399, 10.008, 5.507], [10.952, 10.26, 8.053], [1.199, 0.654, 0.889], [6.305, 2.639, 4.349], [10.667, 4.438, 6.977], [5.404, 4.494, 2.273], [2.149, 0.478, 5.989], [5.815, 1.515, 9.053], [11.113, 5.362, 4.333], [0.94, 4.773, 8.873], [4.474, 8.395, 10.428], [6.839, 3.517, 11.237], [0.691, 7.988, 2.967], [7.774, 10.254, 10.591]], "Ta": [[6.315, 9.052, 11.175], [4.839, 3.06, 3.418], [7.347, 7.501, 2.415]]}}, "structure_relaxed_by_dft": {"cubic_cell_side_angstrom": 11.376, "positions_angstrom": {"Ge": [[11.048, 8.462, 1.592], [2.764, 2.154, 5.731], [11.281, 5.696, 5.913], [2.113, 6.886, 2.985], [8.802, 7.956, 9.443], [9.392, 4.999, 3.676], [6.045, 0.403, 1.516], [6.231, 4.774, 0.714]], "Nb": [[10.208, 0.653, 8.683], [10.387, 8.94, 6.632], [8.454, 2.352, 0.298], [9.726, 5.656, 0.222], [3.546, 5.725, 5.995], [1.923, 6.368, 8.607], [0.425, 3.206, 7.858], [0.585, 4.091, 1.923], [1.39, 1.644, 10.735], [8.16, 1.99, 4.005], [3.933, 9.392, 8.432], [3.942, 1.647, 8.655], [1.993, 10.362, 4.942], [3.973, 6.914, 0.093], [0.454, 9.363, 9.826], [4.757, 8.484, 4.874], [11.11, 0.533, 2.255], [7.781, 10.336, 4.466], [7.185, 0.219, 9.402]], "O": [[8.96, 8.351, 7.763], [10.022, 1.422, 0.926], [7.033, 0.052, 2.976], [10.562, 10.11, 1.919], [4.076, 2.366, 6.878], [3.948, 9.429, 6.508], [2.468, 6.441, 10.397], [10.665, 1.607, 7.207], [3.319, 7.596, 8.078], [8.76, 1.424, 9.883], [5.814, 7.822, 3.442], [1.304, 3.25, 0.371], [9.697, 7.332, 1.441], [4.994, 6.942, 6.001], [1.462, 3.225, 6.176], [3.087, 7.41, 1.65], [8.424, 11.345, 8.03], [2.021, 2.324, 8.624], [3.628, 11.355, 8.174], [0.988, 11.12, 3.639], [3.052, 7.107, 4.448], [3.494, 9.647, 3.977], [0.453, 2.483, 2.759], [4.105, 4.421, 4.839], [0.768, 8.685, 0.204], [7.933, 2.492, 2.146], [8.18, 6.198, 3.588], [8.234, 8.845, 3.45], [7.145, 7.704, 9.883], [9.972, 4.461, 2.095], [0.158, 5.576, 0.518], [9.688, 0.923, 3.509], [4.848, 5.288, 11.116], [3.407, 5.122, 7.724], [0.251, 0.0, 10.012], [10.402, 7.188, 5.923], [8.887, 3.603, 4.62], [11.13, 2.321, 9.537], [0.868, 9.24, 5.874], [6.309, 9.629, 5.291], [7.652, 5.847, 1.005], [3.248, 2.136, 4.059], [5.654, 10.079, 9.167], [5.699, 7.481, 0.935], [7.853, 0.728, 5.353], [1.97, 5.131, 2.722], [5.0, 1.707, 2.053], [9.531, 6.408, 9.909], [3.232, 1.455, 10.55], [0.56, 7.765, 8.618], [5.337, 10.38, 0.769], [7.639, 8.883, 1.043], [9.975, 9.005, 10.22], [7.026, 0.924, 0.139], [9.392, 3.898, 11.041], [1.54, 6.127, 6.386], [2.301, 9.645, 9.375], [9.442, 9.974, 5.482], [10.928, 10.23, 8.039], [1.207, 0.659, 0.943], [6.249, 2.611, 4.372], [10.615, 4.442, 6.912], [5.406, 4.524, 2.264], [2.217, 0.493, 6.0], [5.792, 1.527, 9.06], [11.075, 5.252, 4.217], [0.905, 4.788, 8.836], [4.436, 8.332, 10.31], [6.848, 3.436, 11.25], [0.661, 7.865, 2.959], [7.731, 10.166, 10.406]], "Ta": [[6.247, 9.018, 11.033], [4.817, 3.074, 3.394], [7.364, 7.516, 2.293]]}}, "run_times": ["melt and quench on the learned potential PET-MAD-S 1.6 (with VASP's single points, to correct its pressure), 6 runs (101 to 104 atoms): 5,545 to 14,812 s each on 4 vCPUs (AMD EPYC, Intel Xeon).", "r²SCAN+rVV10 relaxation in VASP, 6 runs (101 to 104 atoms): 1,491 to 3,168 s each on 16 vCPUs (AMD EPYC, Intel Xeon).", "r²SCAN response to a field in VASP, 4 runs (101 to 104 atoms): 1,711 to 5,230 s each on 16 vCPUs (AMD EPYC, Intel Xeon).", "r²SCAN+rVV10 force constants in VASP, 4 runs (101 to 104 atoms): 1,587 to 2,205 s each on 16 vCPUs (AMD EPYC, Intel Xeon).", "r²SCAN+rVV10 elastic constants in VASP, 5 runs (101 to 104 atoms): 2,688 to 3,947 s each on 16 vCPUs (AMD EPYC, Intel Xeon).", "HSE06 levels in VASP, 4 runs (101 to 104 atoms): 321 to 429 s each on 16 vCPUs (AMD EPYC).", "r²SCAN optical spectrum in VASP, 4 runs (101 to 104 atoms): 1,125 to 1,448 s each on 16 vCPUs (AMD EPYC, Intel Xeon).", "r²SCAN response to a field in VASP (again, by damped steps, as the Born charges had missed their sum rule), 2 runs (101 to 104 atoms): 4,523 to 7,034 s each on 16 vCPUs (AMD EPYC, Intel Xeon).", "r²SCAN+rVV10 elastic constants in VASP, with no result: 2,389 s on 16 vCPUs (AMD EPYC)."]}